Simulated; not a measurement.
{"formula": "Zr2ZnSi2", "space_group": "C2/m", "property": "Bader charges", "method": {"name": "r²SCAN, with Bader's analysis of the density", "program": "our DFT code", "known_error": "In our tests on over 100 crystals, our DFT code's and VASP's mean charges of an element differed by 0.01 e in the median, and by about 0.3 e at most, in perchlorates, where our DFT code's match a calculation with all the electrons."}, "notes": ["Sites are numbered by element in the order of the structure's list, and are given only where an element's atoms differ by 0.05 e or more.", "A Bader charge is not an oxidation state: in a salt it's usually smaller, and in an alloy it also counts how the atoms share the space.", "Our own script averages the atoms' charges, and gives any maximum of the density on a bond between two like atoms of a non-metal or metalloid to those atoms.", "Electrons between the atoms, as in an electride, count as an atom's unless the density has a maximum there."], "structure": {"cell": {"a": 10.143, "b": 3.874, "c": 9.598, "beta": 116.54}, "sites": [["Zr", "4i", 0.0112, 0, 0.178], ["Zr", "4i", 0.1928, 0, 0.6065], ["Zn", "4i", 0.292, 0, 0.1626], ["Si", "4i", 0.3643, 0, 0.9374], ["Si", "4i", 0.467, 0, 0.6048]], "relaxed_in": "r²SCAN", "starting_structure": "a calculated one from the Alexandria database"}, "values": {"mean_charges_e": {"Zr": 1.35, "Zn": -0.38, "Si": -1.16}, "charges_of_unlike_sites_e": {"Si1": -0.94, "Si2": -1.38}, "mean_basin_volumes_Å3": {"Zr": 15.2, "Zn": 14.8, "Si": 19.6}}, "ground_state": {"method": "r²SCAN", "program": "our DFT code", "energy_above_hull_meV_per_atom": 47, "magnetic_order": "none"}, "run_times": {"this_property": ["Our DFT code, r²SCAN single point with Bader charges (10 atoms, 540 k-points): 14 s on 16 vCPUs (AMD EPYC)."]}}